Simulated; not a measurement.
{"series": "Binding of NH₃, to give M(I) with 3 × ammonia, at a net charge of +1", "what_changes": "the element M", "about": "These values are gathered from the members' own records, and the series may have further members that aren't given here. A pair of members is compared in the methods that have both. The methods disagree on it if two put it in opposite orders, each by more than any stated margin, and it's otherwise too close to tell if one is within that margin. Signs are counted likewise. A percentage is null where the mean size is within the margin. Agreement between methods doesn't show that they're right.", "quantities": [{"quantity": "log₁₀ K of binding, with 12 outer waters", "methods_and_checks": ["Single points in def2-TZVPD and SMD water, with any CCSD(T) in a local approximation (DLPNO) and near its basis limit, on B3LYP-D4's structures and vibrations of the lowest forms that a learned potential proposed, at 25 °C. Any CCSD(T) has ωB97M-V's outer waters. All methods share their arrangements, which scatter by about 6 kJ/mol a solute, so small differences between members may be chance. Against 553 binding constants that were measured, or follow from measured constants, ωB97M-V's values with 12 outer waters were 2.5 powers of ten off on average (50% of their mean size), with a mean error of +1.8. The other methods' average misses were: PBE0-D3(BJ) 3.3, r²SCAN-D4 2.9, CCSD(T) 2.5 (on 131). Between like-charged cases that differ only in the ion or the ligand, the 2741 changes were off by 67% of their measured mean size, and 92% of the 1754 of a power of ten or more had the right sign. Within one oxidation state, the 2708 changes were off by 67% of their measured mean size, and 92% of the 1736 of a power of ten or more had the right sign. The check of ωB97M-V, whose marks were 2 powers of ten, 50% and 85%, was missed."], "members": [{"member": "Cu", "note": "[Cu(NH₃)₂]⁺ + NH₃ + H₂O ⇌ [Cu(NH₃)₃(H₂O)]⁺.", "ωB97M-V": 2.1, "PBE0-D3(BJ)": 0.0, "r²SCAN-D4": 0.1}, {"member": "Ag", "note": "[Ag(NH₃)₂]⁺ + NH₃ ⇌ [Ag(NH₃)₃]⁺.", "ωB97M-V": 1.8, "PBE0-D3(BJ)": 0.6, "r²SCAN-D4": 0.2, "CCSD(T)": 0.6}], "agreement": {"margin": 0.5, "all methods": {"on_each_member's_sign": {"agree": 0, "disagree": 0, "too_close_to_tell": 2}, "on_each_pair's_order": {"agree": 0, "disagree": 0, "too_close_to_tell": 1}}, "PBE0-D3(BJ) against ωB97M-V": {"on_each_member's_sign": {"agree": 1, "disagree": 0, "too_close_to_tell": 1}, "on_each_pair's_order": {"agree": 0, "disagree": 0, "too_close_to_tell": 1}, "mean_difference": -1.65, "mean_absolute_difference_as_percent_of_the_mean_size": 84.6, "mean_absolute_difference_in_changes_between_members_as_percent_of_their_mean_size": null}, "r²SCAN-D4 against ωB97M-V": {"on_each_member's_sign": {"agree": 0, "disagree": 0, "too_close_to_tell": 2}, "on_each_pair's_order": {"agree": 0, "disagree": 0, "too_close_to_tell": 1}, "mean_difference": -1.8, "mean_absolute_difference_as_percent_of_the_mean_size": 92.3, "mean_absolute_difference_in_changes_between_members_as_percent_of_their_mean_size": null}}}, {"quantity": "log₁₀ K of binding, with no outer waters", "methods_and_checks": ["Single points in def2-TZVPD and SMD water, with any CCSD(T) in a local approximation (DLPNO) and near its basis limit, on B3LYP-D4's structures and vibrations of the lowest forms that a learned potential proposed, at 25 °C. Each species' form was chosen by ωB97M-V, allowing for outer waters, and so needn't be its lowest without them, or in another method. Against 553 binding constants that were measured, or follow from measured constants, ωB97M-V's values with no outer waters were 9.3 powers of ten off on average (185% of their mean size), with a mean error of +9.3. The other methods' average misses were: PBE0-D3(BJ) 10.0, r²SCAN-D4 10.1, LC-ωPBE-D3(BJ) 10.4, CCSD(T) 9.1 (on 188). Between like-charged cases that differ only in the ion or the ligand, the 2741 changes were off by 121% of their measured mean size, and 93% of the 1754 of a power of ten or more had the right sign. Within one oxidation state, the 2708 changes were off by 120% of their measured mean size, and 93% of the 1736 of a power of ten or more had the right sign. The check of ωB97M-V, whose marks were 2 powers of ten, 50% and 85%, was missed."], "members": [{"member": "Cu", "note": "[Cu(NH₃)₂]⁺ + NH₃ ⇌ [Cu(NH₃)₃]⁺.", "ωB97M-V": 0.0, "PBE0-D3(BJ)": 0.1, "r²SCAN-D4": 0.0, "LC-ωPBE-D3(BJ)": 0.6, "CCSD(T)": -2.3}, {"member": "Ag", "note": "[Ag(NH₃)₂]⁺ + NH₃ ⇌ [Ag(NH₃)₃]⁺.", "ωB97M-V": -1.2, "PBE0-D3(BJ)": -1.7, "r²SCAN-D4": -1.7, "LC-ωPBE-D3(BJ)": -1.4, "CCSD(T)": -2.4}], "agreement": {"margin": 0.5, "all methods": {"on_each_member's_sign": {"agree": 1, "disagree": 1}, "on_each_pair's_order": {"agree": 0, "disagree": 0, "too_close_to_tell": 1}}, "PBE0-D3(BJ) against ωB97M-V": {"on_each_member's_sign": {"agree": 1, "disagree": 0, "too_close_to_tell": 1}, "on_each_pair's_order": {"agree": 1, "disagree": 0}, "mean_difference": -0.2, "mean_absolute_difference_as_percent_of_the_mean_size": 50.0, "mean_absolute_difference_in_changes_between_members_as_percent_of_their_mean_size": 50.0}, "r²SCAN-D4 against ωB97M-V": {"on_each_member's_sign": {"agree": 1, "disagree": 0, "too_close_to_tell": 1}, "on_each_pair's_order": {"agree": 1, "disagree": 0}, "mean_difference": -0.25, "mean_absolute_difference_as_percent_of_the_mean_size": 41.7, "mean_absolute_difference_in_changes_between_members_as_percent_of_their_mean_size": 41.7}, "LC-ωPBE-D3(BJ) against ωB97M-V": {"on_each_member's_sign": {"agree": 1, "disagree": 0, "too_close_to_tell": 1}, "on_each_pair's_order": {"agree": 1, "disagree": 0}, "mean_difference": 0.2, "mean_absolute_difference_as_percent_of_the_mean_size": 66.7, "mean_absolute_difference_in_changes_between_members_as_percent_of_their_mean_size": 66.7}, "CCSD(T) against ωB97M-V": {"on_each_member's_sign": {"agree": 1, "disagree": 0, "too_close_to_tell": 1}, "on_each_pair's_order": {"agree": 0, "disagree": 0, "too_close_to_tell": 1}, "mean_difference": -1.75, "mean_absolute_difference_as_percent_of_the_mean_size": 291.7, "mean_absolute_difference_in_changes_between_members_as_percent_of_their_mean_size": 91.7}}}, {"quantity": "the product's shortest bond from the centre to that ligand, in Å", "methods_and_checks": ["B3LYP-D4 in C-PCM water, with no outer waters. Each species' form was chosen by ωB97M-V, allowing for outer waters, and so needn't be its lowest without them, or in another method."], "members": [{"member": "Cu", "note": "In [Cu(NH₃)₃]⁺.", "B3LYP-D4": 2.04}, {"member": "Ag", "note": "In [Ag(NH₃)₃]⁺.", "B3LYP-D4": 2.217}]}]}